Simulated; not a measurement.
{"step": "SiH3Cl* → SiH2Cl* + H*", "covered_by": "Br*, 8 in the cell, or 6.5 a nm²", "face": "tetragonal MoSi₂(112)", "about": "Part of a network of reactions for the thermal atomic layer deposition of MoSi2 on itself. The slab was cut from the crystal at rev-vdW-DF2's lattice (a = 3.215, c = 7.867 Å), and is 8.3 Å thick, with its lowest 57% of atoms held and Si outermost. In rev-vdW-DF2 it had the lowest surface energy of 19 endings of 9 low-index faces that aren't polar, each in its smallest cell, at chemical potentials midway between those of the film's equilibria with its two neighbouring solids. In rev-vdW-DF2's tests of this slab with Cl, CO and an adatom, a finer k-mesh than the energies' moved an energy of adsorption by up to 0.02 eV (1.8%), a wider cell (where the site was the same) by 0.03 eV (2.3%), and more held layers by 0.09 eV (7.4%), where the percentages are of those energies' mean size. Its outer atoms shift off their symmetric places, in patterns that lie within 0.02 eV a cell of one another. The film is taken to be this form of the crystal, though it may grow in another, or be amorphous.", "method": "Plane-wave PAW DFT in our DFT code. rev-vdW-DF2 made the structures and vibrations, from starts that learned potentials proposed, and r²SCAN+rVV10, optB88-vdW and RPBE are single points on those structures. optB88-vdW is close kin to rev-vdW-DF2, so their agreement shows little. RPBE has no dispersion, so it binds large fragments too weakly, to the slab and to each other. A star marks what is adsorbed. Energies are electronic, with no zero-point energy unless they say so. PET-MAD ran with D3 dispersion. The slab is Mo24Si60, with its lowest 48 atoms held, in a cell of 1.24 nm² by 27.5 Å, with a dipole correction. Its k-mesh is 2×2 shifted for structures and 3×3 for energies, which are extrapolated from a Gaussian smearing of 0.2 eV. Each energy had a search for lower electronic states. rev-vdW-DF2's also tested for a magnet, and the other methods have spin only where it found one. In a bond or a structure the slab's atoms are marked (s) and the layer's (l), and z is from the slab's highest atom under the layer alone. Atoms count as bonded within 1.22 times the sum of their covalent radii plus 0.1 Å, and hollows of different stacking aren't told apart. Wavenumbers are with the slab held still, so by the reduced mass the stretch of a bond to one of its atoms is too low, by up to about half where that atom is much the lighter. The layer is held still too, so the stretch of a heavy atom's bond to one of its light atoms can be several times too low. The layer's copies are spectators, and whatever the equation names is added to them. Every structure has that same count, which stay whole on the slab but are arranged anew, and its energy is taken against the layer alone, as its own search arranged it, which needn't be the lowest way. What is added can squeeze the spectators into the rest of a small cell, which can cost more than on a wide face at this coverage. Only a metal atom that is added, bare or in a complex, may bond to spectators, and not if one of its ligands is their like. Any other bond to one counts as another species, and so as another step. Whether such a layer would form, or last at a process's temperature, isn't tested here. Each reactant and product is at its lowest found, in a cell of its own with the whole layer. But SiH3Cl* was sought by landing the free molecule, so a lower form may lie behind a barrier. A path may pass through such a form, and the values still count from the given one.", "the_layer_alone_in_rev-vdW-DF2": {"copies_by_their_bonds": {"Br to 1 Si": 6, "Br to 1 Mo and 1 Si": 2}, "it_rebuilds_the_face": "It moves atoms of the slab by up to about 0.9 Å."}, "search": "The learned potential PET-MAD began 18 scans and 40 guesses with the bonds half made, tried tops in 64 further arrangements of the spectators, and refined the lowest. DFT tried 2 of its lowest paths, and a lower one may exist. Moves between sites, of the spectators too, are taken to be faster than the step.", "known_errors": ["Against 15 barriers of small molecules on Ru, Rh, Ir and NiAl, derived from measurements (three are those of functionals that match molecular beams, one of them RPBE), the mean absolute error was 0.41 eV (46% of the mean size) in rev-vdW-DF2, 0.50 (55%) in r²SCAN+rVV10, 0.35 (39%) in optB88-vdW and 0.16 (18%) in RPBE. On average rev-vdW-DF2 put the 7 from the gas 0.56 eV (77%) too low, the 5 splittings on the surface 0.29 eV (31%) too low and the 3 recombinations 0.28 eV (22%) too high. In rev-vdW-DF2, 29 differences between them of over 0.2 eV (0.87 on average) were 58% off, and 86% had the right sign. So rev-vdW-DF2 missed our pass mark (0.2 eV and 25%, with differences under 50% off and 85% right in sign). RPBE met it. Trends between faces are barely tested. No measured case had a halogen, a precursor or a large ligand, or was on Mo or a silicide.", "That check is of clean faces. Among spectators only two values were checked, water's binding among O on Ru and CO's barrier to burning among O on Rh (with 0.44 of a layer, against the measured 0.5), and the mean absolute error was 0.18 eV (20% of the mean size) in rev-vdW-DF2, 0.33 (37%) in r²SCAN+rVV10, 0.18 (21%) in optB88-vdW and 0.27 (30%) in RPBE. These are too few for a pass.", "A lower arrangement may exist. A fragment that is no step's reactant has seldom had such a start.", "Of 161 random states and tops on covered faces, a search twice as long from another seed found one lower by over 0.1 eV for 29 (18%), by 1.12 eV at most, and only a higher one for 25. It found one for 1 of the 2 that had none.", "In 14 random cases with no spin in the narrower cells, VASP's r²SCAN+rVV10 gave the saddles' heights over their two ends within 0.008 eV of this program's on average (1.0% of their mean size), and 0.04 eV at worst."], "outcome": "The top is a saddle that was converged on DFT's forces, with a negative curvature along its mode. DFT relaxations from its two sides gave the structures before and after it. Those could stop at 0.05 eV/Å, so either may be a shelf and no true minimum.", "top_above_the_reactants_eV": {"covered": {"rev-vdW-DF2": 0.98, "r²SCAN+rVV10": 0.93, "optB88-vdW": 1.1, "RPBE": 1.68, "range": "0.75 eV, 64% of their mean size (0.17 eV without RPBE)"}, "clean": {"rev-vdW-DF2": 0.33, "r²SCAN+rVV10": 0.36, "optB88-vdW": 0.41, "RPBE": 0.34}}, "top_above_the_free_molecule_eV": {"covered": {"rev-vdW-DF2": 0.63, "r²SCAN+rVV10": 0.54, "optB88-vdW": 0.65, "RPBE": 1.98, "range": "1.44 eV, 152% of their mean size (0.11 eV without RPBE)", "signs": "agree"}, "clean": {"rev-vdW-DF2": -0.01, "r²SCAN+rVV10": 0.01, "optB88-vdW": 0.01, "RPBE": 0.48}}, "top_above_the_products_eV": {"covered": {"rev-vdW-DF2": 0.89, "r²SCAN+rVV10": 0.92, "optB88-vdW": 0.92, "RPBE": 0.93, "range": "0.04 eV, 4% of their mean size (0.03 eV without RPBE)"}, "clean": {"rev-vdW-DF2": 1.41, "r²SCAN+rVV10": 1.6, "optB88-vdW": 1.49, "RPBE": 1.44}}, "reaction_energy_eV": {"covered": {"rev-vdW-DF2": 0.09, "r²SCAN+rVV10": 0.01, "optB88-vdW": 0.18, "RPBE": 0.75, "range": "0.74 eV, 287% of their mean size (0.17 eV without RPBE)", "signs": "too near zero to tell"}, "clean": {"rev-vdW-DF2": -1.08, "r²SCAN+rVV10": -1.24, "optB88-vdW": -1.08, "RPBE": -1.09}}, "rise_of_the_top_from_the_clean_face_eV": {"rev-vdW-DF2": 0.64, "r²SCAN+rVV10": 0.53, "optB88-vdW": 0.63, "RPBE": 1.5, "range": "0.97 eV, 118% of their mean size (0.11 eV without RPBE)", "signs": "agree"}, "rates": {"about": "By transition-state theory, at kT/h over the highest in free energy of the top and the two sides, with no tunnelling, diffusion or count of equivalent paths. Where two fragments meet, a constant is per site, and is to be multiplied by both coverages. The adsorbate's atoms vibrate harmonically on a rigid slab, with imaginary modes and those under 50 cm⁻¹ raised to that, which understates the entropy of what is loosely bound. They leave out the layer's own vibrations and the entropy of its arrangements.", "°C": [200, 300, 400], "forward": {"rev-vdW-DF2_zero_point_change_to_the_top_eV": -0.04, "rev-vdW-DF2_prefactor_over_the_top_at_300_°C_per_s": "3.6e+11", "log10_rate_constant_per_s": {"rev-vdW-DF2": [1.5, 3.3, 4.5], "r²SCAN+rVV10": [2.0, 3.7, 4.9], "optB88-vdW": [0.2, 2.2, 3.6], "RPBE": [-5.9, -2.9, -0.7], "range": [7.9, 6.6, 5.6], "range_without_RPBE": [1.8, 1.5, 1.3]}}, "backward": {"rev-vdW-DF2_zero_point_change_to_the_top_eV": 0.01, "rev-vdW-DF2_prefactor_over_the_top_at_300_°C_per_s": "2.9e+12", "log10_rate_constant_per_s": {"rev-vdW-DF2": [2.8, 4.5, 5.7], "r²SCAN+rVV10": [2.5, 4.3, 5.5], "optB88-vdW": [2.5, 4.2, 5.5], "RPBE": [2.4, 4.2, 5.4], "range": [0.4, 0.3, 0.3], "range_without_RPBE": [0.3, 0.3, 0.2]}}, "from_the_gas": {"about": "Of an ideal gas that is trapped at every collision, and then either leaves or takes this step, on 15 sites a nm². It assumes a free way to where the path begins, which may be a ready hole in the layer, so the real chance may be orders of magnitude lower.", "collisions_per_site_and_s_at_10_Pa": [9900.0, 9000.0, 8300.0], "log10_chance_per_collision_if_the_way_in_is_free": {"rev-vdW-DF2": [-11.0, -9.6, -8.7], "r²SCAN+rVV10": [-10.1, -8.9, -8.1], "optB88-vdW": [-11.2, -9.8, -8.8], "RPBE": [-25.4, -21.5, -18.8], "range": [15.3, 12.6, 10.7], "range_without_RPBE": [1.1, 0.9, 0.7]}}}, "in_rev-vdW-DF2": {"apart": {"SiH3Cl*": "it lies clear of the slab", "H*": "H to 1 Mo", "SiH2Cl*": "Si to 1 Si"}, "along_the_path": {"before": {"eV_against_the_top_on_the_structures_mesh": -0.59, "parting_Si1–H2_Å": 1.49, "bonded": "it lies clear of the slab"}, "top": {"eV_against_the_top_on_the_structures_mesh": 0.0, "parting_Si1–H2_Å": 1.73, "bonded": "Si to 1 Mo; H to 1 Mo"}, "after": {"eV_against_the_top_on_the_structures_mesh": -0.03, "parting_Si1–H2_Å": 2.07, "bonded": "Si to 1 Mo; H to 1 Mo and 1 Si"}}, "at_the_top": {"bonds_to_the_slab_Å": {"Si1–Mo(s)": [2.81], "H2–Mo(s)": [1.77]}, "own_bonds_Å": {"Si1–H2": 1.73, "Si1–H3": 1.48, "Si1–H4": 1.48, "Si1–Cl5": 2.1}, "bader_charge_e": -0.22, "bader_charges_e": {"Si1": 2.28, "H2": -0.52, "H3": -0.62, "H4": -0.63, "Cl5": -0.73}, "work_function_eV": {"the_layer_alone": 5.46, "with_it": 5.27}, "wavenumbers_cm-1": "70i 59 77 150 200 376 469 498 651 686 839 921 1700 2204 2248", "to_the_nearest_spectators_Å": ["H4–Br(l) 2.46", "Si1–Br(l) 3.48", "Si1–Br(l) 3.52"], "structure_Å": "Si1 0.00 0.00 1.50; H2 1.21 -0.09 0.28; H3 0.06 1.29 2.22; H4 -1.29 -0.68 1.72; Cl5 1.36 -1.32 2.41; Mo(s) 0.46 0.47 -1.23; Br(l) -3.48 -1.64 1.13; Br(l) 2.75 2.03 2.16; Br(l) -2.88 1.79 2.45"}}, "notes": ["The two faces' tops are bound in unlike ways, so their difference includes a change of path.", "In RPBE the reactant lies above the free molecule at this structure, so barriers and rates from that state mean little there."], "doubts": ["Some of these results are doubtful; see the notes after them."], "notes_on_the_results": {"doubts": ["SiH3Cl*, with the layer, moves an atom of the slab by about 0.91 Å, so it doesn't simply lie on the face as that was cut.", "H*, with the layer, moves an atom of the slab by about 0.88 Å, so it doesn't simply lie on the face as that was cut.", "SiH2Cl*, with the layer, moves an atom of the slab by about 1.09 Å, so it doesn't simply lie on the face as that was cut.", "In rev-vdW-DF2 1 of 5 starts of SiH2Cl* on the clean face didn't stay as they were. The lowest of those became SiHCl* + H*, 0.42 eV below the given state, which may be short-lived.", "The top, with the layer, moves an atom of the slab by about 1.03 Å, so it doesn't simply lie on the face as that was cut."]}, "run_times": ["a search for a fragment's layers with the learned potential PET-MAD (102 atoms): 2,178 s on 16 vCPUs (AMD EPYC).", "anneals by molecular dynamics, and relaxations with a learned potential, and not DFT (92 atoms): 84 s on one shared H100.", "relaxations with a learned potential, and not DFT (92 atoms): 2 s on one shared H100.", "rev-vdW-DF2 relaxation of a slab in our DFT code, 5 runs (92 atoms): 48 to 86 s each on 16 vCPUs (AMD EPYC).", "rev-vdW-DF2 single point on a slab in our DFT code, with a search for lower electronic states, 4 runs (92 to 97 atoms): 41 to 677 s each on 16 vCPUs (AMD EPYC, Intel Xeon).", "a search for a fragment's poses with the learned potential PET-MAD (89 atoms): 198 s on 16 vCPUs (AMD EPYC).", "a search for a step's saddles with the learned potential PET-MAD, 2 runs (89 to 97 atoms): 973 to 1,160 s each on 16 vCPUs (AMD EPYC).", "a search for a fragment's poses among spectators with the learned potential PET-MAD (97 atoms): 441 s on 16 vCPUs (AMD EPYC).", "rev-vdW-DF2 search for a saddle and its ends in our DFT code, with the learned potential PET-MAD choosing the steps (97 atoms): 1,128 s on 16 vCPUs (Intel Xeon).", "r²SCAN+rVV10 single point on a slab in our DFT code, with a search for lower electronic states, 2 runs (92 to 97 atoms): 133 to 245 s each on 16 vCPUs (AMD EPYC, Intel Xeon).", "optB88-vdW single point on a slab in our DFT code, with a search for lower electronic states, 2 runs (92 to 97 atoms): 49 to 66 s each on 16 vCPUs (AMD EPYC).", "RPBE single point on a slab in our DFT code, with a search for lower electronic states, 2 runs (92 to 97 atoms): 29 to 52 s each on 16 vCPUs (AMD EPYC, Intel Xeon).", "rev-vdW-DF2 force constants of an adsorbate by finite differences in our DFT code (97 atoms): 646 s on 16 vCPUs (Intel Xeon)."]}